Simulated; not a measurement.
{"formula": "Mn3FeNi12", "space_group": "P4/mmm", "property": "Bader charges", "method": {"name": "r²SCAN, with Bader's analysis of the density", "program": "our DFT code", "known_error": "In our tests on over 100 crystals, our DFT code's and VASP's mean charges of an element differed by 0.01 e in the median, and by about 0.3 e at most, in perchlorates, where our DFT code's match a calculation with all the electrons."}, "notes": ["Sites are numbered by element in the order of the structure's list, and are given only where an element's atoms differ by 0.05 e or more.", "A Bader charge is not an oxidation state: in a salt it's usually smaller, and in an alloy it also counts how the atoms share the space.", "Our own script averages the atoms' charges, and gives any maximum of the density on a bond between two like atoms of a non-metal or metalloid to those atoms.", "Electrons between the atoms, as in an electride, count as an atom's unless the density has a maximum there.", "The remaining notes are on the crystal's structure and ground state.", "r²SCAN can give a metal moments that are too large, or that the real one lacks, and can choose the wrong order."], "values": {"mean_charges_e": {"Mn": 0.68, "Fe": 0.52, "Ni": -0.21}, "charges_of_unlike_sites_e": {"Ni1": -0.23, "Ni2": -0.17, "Ni3": -0.23, "Ni4": -0.23, "Ni5": -0.2}, "mean_basin_volumes_Å3": {"Mn": 10.0, "Fe": 10.1, "Ni": 11.4}}, "structure": {"cell": {"a": 3.539, "c": 14.16}, "sites": [["Mn", "1a", 0, 0, 0], ["Mn", "2g", 0, 0, 0.2508], ["Fe", "1b", 0, 0, 0.5], ["Ni", "1c", 0.5, 0.5, 0], ["Ni", "1d", 0.5, 0.5, 0.5], ["Ni", "2h", 0.5, 0.5, 0.2521], ["Ni", "4i", 0, 0.5, 0.1257], ["Ni", "4i", 0, 0.5, 0.3782]], "relaxed_in": "r²SCAN", "starting_structure": "a calculated one from the Alexandria database"}, "ground_state": {"method": "r²SCAN", "program": "our DFT code", "energy_above_hull_meV_per_atom": 0, "magnetic_order": "ferromagnetic"}, "run_times": {"this_property": ["Our DFT code, r²SCAN single point with Bader charges (16 atoms, 1,176 k-points, spin-polarised): 90 s on 16 vCPUs (AMD EPYC)."]}}